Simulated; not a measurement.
{"formula": "AgBi2ScS5", "space_group": "Cmc2_1", "property": "band gap under pressure", "method": {"name": "r²SCAN, from cells of slightly less and more volume with the shape and atoms relaxed, at 0 K", "program": "dft", "known_error": "In our tests of r²SCAN on nine mostly stiff crystals without moments, the gap's dE/d ln V was on average 1.0 eV from the measured one and its dE/dP 7 meV per GPa, though a soft crystal's error per GPa can be many times that."}, "notes": ["The slopes leave out spin–orbit coupling, which can change them.", "The remaining notes are on the crystal's structure and ground state.", "r²SCAN puts Cu's and Ag's filled d levels too high, so such a compound's gap is typically 0.6 to 1.1 eV too narrow, and can close.", "With spin–orbit coupling a gap in r²SCAN is usually too narrow, so it needn't be nearer the real one than the gap without."], "structure": {"cell": {"a": 3.892, "b": 16.383, "c": 13.454}, "sites": [["Ag", "4a", 0, 0.0633, 0], ["Bi", "4a", 0, 0.3775, 0.1939], ["Bi", "4a", 0, 0.3945, 0.7905], ["Sc", "4a", 0, 0.2858, 0.4385], ["S", "4a", 0, 0.0089, 0.6615], ["S", "4a", 0, 0.126, 0.4204], ["S", "4a", 0, 0.2152, 0.058], ["S", "4a", 0, 0.2287, 0.795], ["S", "4a", 0, 0.4371, 0.3769]], "relaxed_in": "r²SCAN", "starting_structure": "a calculated one from the Alexandria database"}, "values": {"gap_slope_with_pressure_meV_per_GPa": null, "gap_slope_with_log_volume_eV": null, "least_direct_gap_slope_with_log_volume_eV": null, "hydrostatic_bulk_modulus_GPa": null}, "ground_state": {"method": "r²SCAN", "program": "dft", "energy_above_hull_meV_per_atom": 68, "band_gap_eV": 1.15, "band_gap_with_spin_orbit_eV": 0.76, "magnetic_order": "none"}, "notes_on_the_results": {"notes": ["Under pressure the cell's shape doesn't follow smoothly, so the numbers that follow may be far off, and don't count as results. With 2% less and more volume (steps of 0.02 in ln V), and the shape and atoms relaxed, the pressure changes by −0.16 and −3.49 GPa, which is a bulk modulus of 83.2 GPa. Each 1% of volume changes a by −0.19%, b by −1.11% and c by 2.30%. The r²SCAN gap changes by −72 meV when squeezed and by +236 meV when stretched. Those make no single slope. The squeezed side alone gives a dE/d ln V of 3.62 eV and the stretched side 11.78, and neither counts as a result. The least direct gap changes by −72 meV when squeezed and by +238 meV when stretched. Those make no single slope. The squeezed side alone gives a dE/d ln V of 3.62 eV and the stretched side 11.90, and neither counts as a result."]}, "run_times": {"this_property": ["r²SCAN relaxation in a fixed cell, 8 runs (18 atoms, 120 k-points): from 26 s (4 steps) to 2.3 min (9 steps) on 16 vCPUs, summing to 9.8 min.", "r²SCAN single point with band energies, 3 runs (18 atoms, 24 k-points): from 19 s (bands at 31 k-points) to 40 s (bands at 54 k-points) on 16 vCPUs, summing to 86 s.", "Together these used 3.0 vCPU-hours."]}}